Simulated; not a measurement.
{"material": "P6/mmm CoSn(10-10) on P-6m2 WC(11-20)", "family": "joints between two conductors", "design": {"substrate": "WC", "film": "CoSn", "fit": 1}, "method": "One abrupt interface between two stoichiometric slabs in vacuum, at 0 K, with the film strained to the substrate. Indices are on the axes of each space group's standard setting. Each crystal was relaxed beforehand in r²SCAN+rVV10 in VASP. The learned potential PET-MAD ranked its faces and endings, and with D3 chose the arrangement, and but for magnetic metals and some other magnets set the film's thinning and inner displacements and each slab's far face, which DFT holds as they are. r²SCAN+rVV10 in our DFT code (PAW, 480 eV, dipole correction) relaxed up to 6 Å on each side of the interface, and the same atoms of each slab alone, for up to three pairs of endings. The values are those of the pair with the highest work of separation less the cost of its two cuts, which is the potential's less what the bare slabs gain in DFT.", "check_against_measurements": {"summary": "The works were compared with published values for 30 pairs. The 6 pairs of solid elements, whose values rest on estimated surface energies, were 0.27 J/m² off (root mean square), but the 24 of a metal on a carbide, nitride or boride, mostly measured as liquid drops and then raised by 28% (the median by which the solid metals' calculated surface energies exceed their liquids' measured surface tensions), were 1.3 J/m² too high on average, and their differences hardly beat predicting none (1.15 against 1.26 J/m²). The work functions of 41 faces, nearly all of elements, were 0.31 eV off, and 0.11 eV too low on average. Works between other compounds, and the distance, are unchecked. About a fifth of the library was added after this comparison: most of its magnets, ordered alloys and semimetals, every crystal of over 24 atoms, and those with Pr, Nd or a noble gas.", "properties": {"work of separation": {"bar": "missed, with an error in a change of 1.18 J/m², against a bar of 0.45 and 1.44 for predicting no change", "least_change_taken_as_resolved": "1.45 J/m²"}, "contact potential": {"bar": "missed, with an error in a change of 0.41 eV, against a bar of 0.30 and 0.82 for predicting no change", "least_change_taken_as_resolved": "0.45 eV"}}}, "warnings": ["CoSn is taken to have no magnetic order, and so has no spin here, whether or not r²SCAN would give it a moment.", "Nothing tests how far the two crystals would react in time, or whether this interface could be grown. Other faces, endings or oxygen contents can give very different values."], "substrate": {"formula": "WC", "space_group": "P-6m2", "lattice_lengths_A": [2.905, 2.905, 2.833], "face": "(11-20)", "cells_in_the_ending": 1, "outer_planes_before_relaxing": "WC, WC at 1.5 Å, WC at 2.9 Å", "on_the_relaxed_bare_face": "each element's outermost atom lies at a depth of 0.0 Å for W and 0.0 Å for C", "bare_work_function_eV": 4.79}, "film": {"formula": "CoSn", "space_group": "P6/mmm", "lattice_lengths_A": [5.231, 5.231, 4.174], "face": "(10-10)", "cells_in_the_ending": 1, "outer_planes_before_relaxing": "Sn, Co₂ at 0.8 Å, Sn at 1.5 Å", "on_the_relaxed_bare_face": "each element's outermost atom lies at a depth of 0.0 Å for Sn and 0.9 Å for Co", "note": "The lattice lengths are the unstrained crystal's, and the bare levels the strained film's.", "bare_work_function_eV": 4.38}, "fit": "2 cells of CoSn(10-10) on 3 of WC(11-20), with [1-210] along [1-100], in 42.8 Å² and 84 atoms; the film is strained by +1.8% and −3.8% in the plane and +1.1% along its normal", "values": {"work_of_separation_J_per_m2": 3.58, "shortest_distance_across_A": 2.04, "contact_potential_eV": -0.41}, "standard_errors": {}, "definitions": {"work_of_separation_J_per_m2": "The energy to part the interface into two relaxed slabs, with the film still strained.", "shortest_distance_across_A": "The shortest distance between an atom of the substrate and one of the film.", "contact_potential_eV": "The film's work function less the substrate's, on the bare faces that join."}, "search": ["the learned potential PET-MAD, with D3's dispersion, relaxed 32 placings of 2 pairs of endings, and has a work of separation of 3.80 J/m² for this one", "WC ends, before relaxing and in one cell of its face, in WC, WC at 1.5 Å, WC at 2.9 Å", "CoSn ends, before relaxing and in one cell of its face, in Sn, Co₂ at 0.8 Å, Sn at 1.5 Å"], "other_endings": ["in the same DFT with CoSn ending in CoSn, Sn at 1.5 Å, Co₂ at 2.3 Å, which ranks 0.31 J/m² behind: contact potential −0.37 eV and work of separation 3.29 J/m², with a bare work function of 4.42 eV for CoSn and Co–C nearest across (its joined cell's furthest atom, of Sn, moved 0.49 Å)"], "bonding": "shortest distance across 2.04 Å (Co–C, the film's atom first); contacts within 1.17 times their covalent radii and 0.7 Å of both atoms' shortest: Co–C 4.7 per nm² at 2.04 Å, Sn–C 7.0 per nm² at 2.20–2.48 Å, Co–W 14.0 per nm² at 2.57–3.21 Å, Sn–W 9.4 per nm² at 2.68–3.17 Å", "structure": {"cell_A": [[0.0, 5.031, 0.0], [-8.499, 0.0, 0.0], [0.0, 0.0, 38.4]], "symbols": "W C W C W C W C W C W C W C W C W C W C W C W C W C W C W C W C W C W C W C W C W C W C W C W C Co Sn Sn Co Co Sn Co Sn Sn Co Co Sn Co Sn Sn Co Co Sn Co Sn Sn Co Co Sn Co Sn Sn Co Co Sn Co Sn Sn Co Co Sn", "substrate_atoms": 48, "positions_from_the_learned_potential_A": [[-5.67, 2.42, 7.39], [-4.25, 0.96, 7.42], [-5.66, 0.01, 8.69], [-4.25, 3.36, 8.72], [-5.67, 2.53, 10.19], [-4.25, 0.84, 10.19], [-5.66, 5.03, 11.63], [-4.25, 3.35, 11.64], [-5.66, 2.51, 13.11], [-4.26, 0.83, 13.1], [-5.66, 5.03, 14.58], [-4.26, 3.35, 14.55], [-5.66, 2.5, 16.06], [-4.26, 0.83, 16.04], [-5.66, 4.94, 17.5], [-4.18, 3.42, 17.42], [-2.83, 2.42, 7.39], [-1.42, 0.96, 7.42], [-2.83, 0.01, 8.69], [-1.42, 3.36, 8.72], [-2.83, 2.53, 10.19], [-1.42, 0.84, 10.19], [-2.83, 5.03, 11.63], [-1.42, 3.35, 11.64], [-2.84, 2.52, 13.1], [-1.42, 0.84, 13.09], [-2.84, 0.0, 14.54], [-1.42, 3.37, 14.51], [-2.83, 2.52, 15.98], [-1.42, 0.85, 15.96], [-2.82, 5.02, 17.42], [-1.42, 3.49, 17.2], [-0.0, 2.42, 7.39], [-7.08, 0.96, 7.42], [-8.5, 0.01, 8.69], [-7.08, 3.36, 8.72], [-8.5, 2.53, 10.19], [-7.08, 0.84, 10.19], [-8.5, 5.03, 11.63], [-7.08, 3.35, 11.64], [-8.49, 2.52, 13.1], [-7.08, 0.83, 13.1], [-8.49, 0.0, 14.54], [-7.07, 3.35, 14.55], [-8.49, 2.52, 15.98], [-7.08, 0.83, 16.04], [-0.0, 5.02, 17.41], [-7.16, 3.42, 17.42], [-3.54, 4.64, 30.95], [-3.54, 2.13, 31.01], [-5.67, 4.64, 29.69], [-3.54, 0.85, 28.72], [-3.54, 3.4, 28.72], [-5.66, 2.13, 27.99], [-3.54, 2.13, 26.46], [-3.53, 4.64, 26.46], [-5.66, 2.12, 24.98], [-3.54, 3.38, 24.19], [-3.54, 0.87, 24.19], [-5.66, 4.64, 23.45], [-3.52, 4.65, 21.9], [-3.53, 2.15, 21.9], [-5.66, 4.7, 20.54], [-3.55, 0.91, 19.64], [-3.66, 3.51, 19.42], [-5.66, 2.17, 18.97], [-7.79, 4.64, 30.95], [-7.79, 2.13, 31.01], [-1.42, 4.64, 29.69], [-7.79, 0.85, 28.72], [-7.79, 3.4, 28.72], [-1.41, 2.13, 27.99], [-7.79, 2.13, 26.46], [-7.78, 4.64, 26.46], [-1.41, 2.12, 24.98], [-7.79, 3.38, 24.19], [-7.79, 0.87, 24.19], [-1.41, 4.64, 23.42], [-7.81, 4.64, 21.9], [-7.78, 2.15, 21.9], [-1.41, 4.63, 20.41], [-7.78, 0.9, 19.64], [-7.67, 3.51, 19.42], [-1.41, 2.14, 18.92]], "relaxed_positions_A": [[-5.67, 2.42, 7.39], [-4.25, 0.96, 7.42], [-5.66, 0.01, 8.69], [-4.25, 3.36, 8.72], [-5.67, 2.53, 10.19], [-4.25, 0.84, 10.19], [-5.66, 5.03, 11.63], [-4.25, 3.35, 11.64], [-5.67, 2.51, 13.1], [-4.26, 0.84, 13.09], [-5.67, 5.03, 14.55], [-4.26, 3.35, 14.55], [-5.67, 2.5, 16.03], [-4.26, 0.83, 16.02], [-5.67, 4.95, 17.45], [-4.19, 3.44, 17.42], [-2.83, 2.42, 7.39], [-1.42, 0.96, 7.42], [-2.83, 0.01, 8.69], [-1.42, 3.36, 8.72], [-2.83, 2.53, 10.19], [-1.42, 0.84, 10.19], [-2.83, 5.03, 11.63], [-1.42, 3.35, 11.64], [-2.84, 2.52, 13.09], [-1.42, 0.84, 13.07], [-2.84, 0.0, 14.52], [-1.42, 3.36, 14.51], [-2.83, 2.53, 15.98], [-1.42, 0.87, 15.94], [-2.82, 5.03, 17.39], [-1.42, 3.5, 17.21], [-0.0, 2.42, 7.39], [-7.08, 0.96, 7.42], [-8.5, 0.01, 8.69], [-7.08, 3.36, 8.72], [-8.5, 2.53, 10.19], [-7.08, 0.84, 10.19], [-8.5, 5.03, 11.63], [-7.08, 3.35, 11.64], [-8.5, 2.52, 13.09], [-7.08, 0.84, 13.09], [-8.49, 0.0, 14.52], [-7.08, 3.35, 14.55], [-8.5, 2.53, 15.98], [-7.07, 0.83, 16.02], [-0.01, 5.03, 17.39], [-7.14, 3.44, 17.42], [-3.55, 4.61, 30.98], [-3.54, 2.1, 31.04], [-5.67, 4.61, 29.72], [-3.54, 0.82, 28.76], [-3.54, 3.37, 28.76], [-5.67, 2.1, 28.03], [-3.54, 2.1, 26.5], [-3.54, 4.61, 26.49], [-5.66, 2.09, 25.01], [-3.54, 3.35, 24.22], [-3.54, 0.84, 24.22], [-5.66, 4.61, 23.48], [-3.52, 4.6, 21.91], [-3.53, 2.11, 21.94], [-5.66, 4.67, 20.53], [-3.57, 0.9, 19.68], [-3.65, 3.51, 19.39], [-5.66, 2.15, 18.94], [-7.8, 4.61, 30.98], [-7.79, 2.1, 31.04], [-1.42, 4.61, 29.72], [-7.79, 0.82, 28.76], [-7.79, 3.37, 28.76], [-1.42, 2.1, 28.03], [-7.79, 2.1, 26.5], [-7.79, 4.61, 26.49], [-1.42, 2.09, 25.01], [-7.79, 3.35, 24.22], [-7.79, 0.84, 24.22], [-1.42, 4.61, 23.45], [-7.81, 4.6, 21.91], [-7.8, 2.11, 21.94], [-1.42, 4.58, 20.42], [-7.76, 0.9, 19.68], [-7.68, 3.51, 19.39], [-1.42, 2.08, 18.9]], "largest_force_eV_per_A": 0.04}, "run_times": ["structure search with the learned potential PET-MAD and D3 (84 atoms): 134 s on 16 vCPUs (AMD EPYC).", "r²SCAN+rVV10 relaxation of a slab in our DFT code, 5 runs (36 to 84 atoms): 34 to 204 s each on 16 vCPUs (AMD EPYC, Intel Xeon).", "r²SCAN+rVV10 single point of a slab in our DFT code, 5 runs (36 to 84 atoms): 35 to 193 s each on 16 vCPUs (AMD EPYC, Intel Xeon)."]}